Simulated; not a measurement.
{"formula": "CoAuSe2", "space_group": "R-3m", "property": "phonon spectrum", "method": {"name": "harmonic phonons by finite displacements in r²SCAN", "program": "Our DFT code for the forces and phonopy 4.13 for the interpolation, with our own scripts for the force constants and sums", "known_error": "In our tests of r²SCAN, 11 of 136 crystals with a measured structure had an imaginary mode, and in 7 crystals whose lowest mode was at 20i to 73i cm⁻¹, VASP's lay within 9 cm⁻¹ of it."}, "notes": ["The force constants are from frozen waves at 4 distinct wavevectors, on a superlattice that is at least 7 Å across. The softest waves were calculated again with more k-points.", "The electrons are smeared by 0.15 eV, which weakens any anomaly that comes from the Fermi surface.", "The zone's boundary is listed only where a wave doubles the cell.", "In a metal an imaginary mode can depend on the functional: in our test on a compound without moments, one of about 70i cm⁻¹ in r²SCAN was a real 75 in PBEsol.", "The k-points can move a metal's low modes far: in our tests a denser mesh raised one by half in one metal, and made a large imaginary one real in another.", "The dispersion's lines are in the reciprocal axes of the conventional cell, and run from Γ up to the wave that doubles the primitive cell. A point with * is interpolated, which is least sure for the lowest branches, and can make a real mode imaginary. On a superlattice under 10 Å across, a low mode with * can be off by half or more, as one was in our test of HfVGe.", "A negative frequency is an imaginary one.", "Wavevectors q are in the reciprocal axes of the conventional cell.", "The values leave out spin–orbit coupling."], "caution": "Some of these results are doubtful; see the notes after them.", "structure": {"cell": {"a": 3.539, "c": 21.808}, "sites": [["Co", "3a", 0, 0, 0], ["Au", "3b", 0, 0, 0.5], ["Se", "6c", 0, 0, 0.3885]], "relaxed_in": "r²SCAN", "starting_structure": "a calculated one, made by putting other elements into a structure from the Materials Project or the Crystallography Open Database and relaxing it with the learned potential PET-OMat"}, "values": {"has_imaginary_modes": true, "most_imaginary_frequency_cm-1": -13, "most_imaginary_at": "q = (0, 1/2, 1)", "highest_frequency_cm-1": 321, "optical_frequencies_at_gamma_cm-1": [70, 70, 173, 173, 187, 264, 312, 321, 321], "frequencies_at_zone_boundary_cm-1": {"q = (0, 1/2, 1)": [-13, 38, 91, 136, 169, 186, 204, 240, 249, 276, 299, 300], "q = (1/2, 0, 1/2)": [21, 42, 92, 129, 166, 179, 217, 234, 254, 276, 293, 298], "q = (0, 0, 3/2)": [27, 27, 51, 51, 108, 148, 183, 183, 277, 309, 318, 318]}, "dispersion_cm-1": {"(ζ, 0, 0)": {"ζ = 0": [0, 0, 0, 70, 70, 173, 173, 187, 264, 312, 321, 321], "ζ = 3/8*": [24, 41, 78, 121, 171, 175, 191, 236, 248, 285, 300, 304], "ζ = 3/4*": [36, 43, 86, 91, 136, 161, 185, 212, 266, 297, 306, 313], "ζ = 9/8*": [40, 41, 60, 77, 89, 160, 181, 193, 271, 307, 316, 317], "ζ = 3/2": [-13, 38, 91, 136, 169, 186, 204, 240, 249, 276, 299, 300]}, "(ζ, ζ, 0)": {"ζ = 0": [0, 0, 0, 70, 70, 173, 173, 187, 264, 312, 321, 321], "ζ = 1/6*": [33, 40, 63, 111, 155, 167, 181, 223, 252, 296, 308, 308], "ζ = 1/4*": [26, 35, 85, 152, 167, 182, 203, 240, 242, 281, 294, 298], "ζ = 1/3*": [25, 28, 94, 164, 184, 186, 211, 231, 249, 273, 291, 291], "ζ = 1/2": [-13, 38, 91, 136, 169, 186, 204, 240, 249, 276, 299, 300]}, "(0, 0, ζ)": {"ζ = 0": [0, 0, 0, 70, 70, 173, 173, 187, 264, 312, 321, 321], "ζ = 3/8*": [9, 9, 34, 68, 68, 175, 175, 183, 266, 311, 320, 320], "ζ = 3/4*": [17, 17, 61, 61, 66, 172, 178, 178, 270, 311, 319, 319], "ζ = 9/8*": [24, 24, 54, 54, 94, 157, 182, 182, 275, 310, 318, 318], "ζ = 3/2": [27, 27, 51, 51, 108, 148, 183, 183, 277, 309, 318, 318]}}, "density_of_states": {"bin_width_cm-1": 20, "percent_of_modes": [2, 11, 5, 3, 8, 2, 3, 3, 11, 9, 5, 5, 6, 5, 11, 11, 0], "percent_imaginary": 0.2}, "mean_frequency_cm-1": null, "zero_point_energy_meV_per_atom": null, "vibrational_entropy_J_per_K_mol_atoms": null, "isochoric_heat_capacity_J_per_K_mol_atoms": null}, "ground_state": {"method": "r²SCAN", "program": "our DFT code", "energy_above_hull_meV_per_atom": 0, "magnetic_order": "none"}, "notes_on_the_results": {"notes": ["There are imaginary modes at 1 of the 4 wavevectors that were calculated. The lowest calculated mode is 13i cm⁻¹ at q = (0, 1/2, 1). It has 98% of its kinetic energy on Au, and moves the atoms mostly perpendicular to c. Au moves furthest. So the crystal, as calculated, would probably distort at 0 K, unless zero-point motion prevents it. Heat can make such a structure stable, which harmonic phonons can't show.", "The sums over the modes don't count as values, since they need every mode to be real. With every imaginary mode, which is 0.2% of all, taken as a real one of the same size, the sums over the zone give a mean frequency of 180 cm⁻¹, a zero-point energy of 33.5 meV per atom, and at 298 K an entropy of 35.5 and a heat capacity of 23.1 J/(K·mol of atoms).", "It's calculated as a metal, without LO–TO splitting, so if the real crystal has a gap, the top of each band of modes may be too low.", "The remaining notes are on the crystal's structure and ground state.", "The ground state's bands, in r²SCAN, touch or overlap only slightly, and that functional can close a real gap.", "Spin–orbit coupling takes the ground state's density of states at the Fermi level from 0.05 to 0.08 per eV per atom."]}, "run_times": {"this_property": ["Our DFT code, r²SCAN single point, 27 runs: from 21 s (4 atoms, 1,944 k-points) to 2.2 min (8 atoms, 2,312 k-points) on 16 vCPUs (AMD EPYC), summing to 26 min.", "Our DFT code, r²SCAN single point (4 atoms, 4,624 k-points): 36 s on 4 vCPUs (AMD EPYC).", "phonopy, phonon spectrum and thermal properties from given force constants (4 atoms): 2 s on 4 vCPUs (Intel Xeon).", "phonopy, phonon density of states from given force constants (4 atoms): 1 s on 4 vCPUs (Intel Xeon).", "phonopy, phonon dispersion from given force constants (4 atoms): 1 s on 4 vCPUs (Intel Xeon).", "Together these used 6.8 vCPU-hours."]}}